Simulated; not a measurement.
{"formula": "LiHo4Ge4", "space_group": "Pnma", "property": "Bader charges", "method": {"name": "r²SCAN, with Bader's analysis of the density", "program": "our DFT code", "known_error": "In our tests on ten compounds of lanthanides with 4f in the core, our DFT code's charge on the lanthanide was 0.03 to 0.08 e higher than VASP's, and no other element's differed by more."}, "notes": ["Sites are numbered by element in the order of the structure's list, and are given only where an element's atoms differ by 0.05 e or more.", "A Bader charge is not an oxidation state: in a salt it's usually smaller, and in an alloy it also counts how the atoms share the space.", "Our own script averages the atoms' charges, and gives any maximum of the density on a bond between two like atoms of a non-metal or metalloid to those atoms.", "Electrons between the atoms, as in an electride, count as an atom's unless the density has a maximum there.", "The remaining notes are on the crystal's structure and ground state.", "Ho is calculated as trivalent, with its 4f electrons held in the core, so their moment and levels are left out. Its PAW file is pslibrary's, regenerated with an added f projector that was set by agreement with VASP."], "values": {"mean_charges_e": {"Li": 0.86, "Ho": 1.49, "Ge": -1.71}, "charges_of_unlike_sites_e": {"Ho1": 1.53, "Ho2": 1.46, "Ge1": -1.75, "Ge2": -1.65, "Ge3": -1.71}, "mean_basin_volumes_Å3": {"Li": 3.8, "Ho": 17.9, "Ge": 30.6}}, "structure": {"cell": {"a": 7.093, "b": 14.587, "c": 7.651}, "sites": [["Li", "4c", 0.1622, 0.25, 0.0263], ["Ho", "8d", 0.0172, 0.5986, 0.6872], ["Ho", "8d", 0.1711, 0.6276, 0.1771], ["Ge", "4c", 0.0188, 0.25, 0.5866], ["Ge", "4c", 0.2818, 0.25, 0.3651], ["Ge", "8d", 0.1664, 0.0361, 0.9662]], "relaxed_in": "r²SCAN", "starting_structure": "a calculated one from the Materials Project"}, "ground_state": {"method": "r²SCAN", "program": "our DFT code", "energy_above_hull_meV_per_atom": 0, "magnetic_order_without_4f_moments": "none"}, "run_times": {"this_property": ["Our DFT code, r²SCAN single point with Bader charges (36 atoms, 120 k-points): 2.2 min on 16 vCPUs (Intel Xeon)."]}}